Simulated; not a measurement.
{"formula": "Nb4GaAl", "space_group": "P4/mcc", "property": "plasma frequency and Fermi velocity", "method": {"name": "r²SCAN", "program": "The DFT code and BoltzTraP2 26.3.1", "known_error": "In our tests on 28 metals, its plasma frequencies missed the measured ones by 13% in the median and were mostly too high, most of all in the magnets Fe and FeSn, at 1.7 and 2.6 times the measured."}, "notes": ["BoltzTraP2 interpolated the bands from 648 irreducible k-points. The sums over the Fermi surface are at 300 K, without spin–orbit coupling. The plasma frequency is Drude's, unscreened. All electrons are taken to have one mean free path λ, which isn't calculated. Correlations that make electrons heavier are left out."], "values": {"plasma_frequency_eV": 3.66, "rms_fermi_velocity_1e5_m_per_s": 3.89, "resistivity_times_mean_free_path_1e-16_ohm_m2": 14.8, "lowest_plasma_frequency_eV": 3.39, "highest_plasma_frequency_eV": 4.15, "resistivity_times_mean_free_path_along_best_axis_1e-16_ohm_m2": 11.0, "resistivity_times_mean_free_path_along_worst_axis_1e-16_ohm_m2": 17.8}, "structure": {"cell": {"a": 6.305, "c": 5.195}, "sites": [["Nb", "8m", 0.1535, 0.3431, 0], ["Ga", "2a", 0, 0, 0.25], ["Al", "2c", 0.5, 0.5, 0.25]], "relaxed_in": "r²SCAN", "starting_structure": "a calculated one from the Alexandria database"}, "ground_state": {"method": "r²SCAN", "program": "dft", "energy_above_hull_meV_per_atom": 85, "magnetic_order": "none"}, "notes_on_the_results": {"notes": ["The plasma frequency is 3.39 eV in the ab plane and 4.15 along c, with a root mean square of 3.66. On their own k-mesh, these sums have 0.58 states per eV and atom at the Fermi level.", "The resistivity times λ is 17.8 × 10⁻¹⁶ Ω m² in the ab plane and 11.0 along c, with a harmonic mean of 14.8."]}, "run_times": {"this_property": ["r²SCAN single point with band energies (12 atoms, 250 k-points, bands at 48 k-points): 23 s on 4 vCPUs (Intel Xeon).", "r²SCAN single point with band energies, 6 runs (12 atoms, 250 k-points): from 13 s (bands at 648 k-points) to 28 s (bands at 320 k-points) on 16 vCPUs, summing to 1.9 min.", "BoltzTraP2, band interpolation and Boltzmann transport, 4 runs (12 atoms): from 3 s (6 bands, 48 irreducible k-points) to 5 s (7 bands, 648 irreducible k-points) on 4 vCPUs (Intel Xeon), summing to 14 s.", "Together these used 32 vCPU-minutes."]}}